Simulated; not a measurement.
{"formula": "Hf3Ni2Rh", "space_group": "Cmmm", "property": "Bader charges", "method": {"name": "r²SCAN, with Bader's analysis of the density", "program": "our DFT code", "known_error": "In our tests on over 100 crystals, our DFT code's and VASP's mean charges of an element differed by 0.01 e in the median, and by about 0.3 e at most, in perchlorates, where our DFT code's match a calculation with all the electrons."}, "notes": ["Sites are numbered by element in the order of the structure's list, and are given only where an element's atoms differ by 0.05 e or more.", "A Bader charge is not an oxidation state: in a salt it's usually smaller, and in an alloy it also counts how the atoms share the space.", "Our own script averages the atoms' charges, and gives any maximum of the density on a bond between two like atoms of a non-metal or metalloid to those atoms.", "Electrons between the atoms, as in an electride, count as an atom's unless the density has a maximum there.", "The values leave out spin–orbit coupling."], "values": {"mean_charges_e": {"Hf": 1.47, "Ni": -1.38, "Rh": -1.67}, "charges_of_unlike_sites_e": {"Hf1": 1.55, "Hf2": 1.43}, "mean_basin_volumes_Å3": {"Hf": 14.0, "Ni": 17.6, "Rh": 20.8}}, "structure": {"cell": {"a": 4.444, "b": 13.844, "c": 3.18}, "sites": [["Hf", "2a", 0, 0, 0], ["Hf", "4i", 0, 0.3275, 0], ["Ni", "4j", 0, 0.1518, 0.5], ["Rh", "2c", 0.5, 0, 0.5]], "relaxed_in": "r²SCAN", "starting_structure": "a calculated one from the Alexandria database"}, "ground_state": {"method": "r²SCAN", "program": "our DFT code", "energy_above_hull_meV_per_atom": 92, "magnetic_order": "none"}, "run_times": {"this_property": ["Our DFT code, r²SCAN single point with Bader charges (6 atoms, 936 k-points): 50 s on 4 vCPUs (Intel Xeon)."]}}